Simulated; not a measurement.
{"formula": "Ag5HgSbO6", "space_group": "P-31c", "property": "band gap", "method": {"name": "HSE06, without phonons or spin–orbit coupling, but for the values that name the coupling", "program": "dft", "known_error": "In our tests on 80 compounds of Cu or Ag, HSE06 missed the measured gap by 0.35 eV on average, and was usually too narrow."}, "notes": ["The change that spin–orbit coupling makes to the gap is from HSE06 made self-consistent with it.", "The remaining notes are on the crystal's structure and ground state.", "r²SCAN puts Cu's and Ag's filled d levels too high, so such a compound's gap is typically 0.8 to 1.5 eV too narrow, and can close."], "structure": {"cell": {"a": 5.935, "c": 12.35}, "sites": [["Ag", "4e", 0, 0, 0.1185], ["Ag", "6g", 0.5, 0, 0], ["Hg", "2c", "1/3", "2/3", 0.25], ["Sb", "2d", "2/3", "1/3", 0.25], ["O", "12i", 0.0471, 0.3958, 0.658]], "relaxed_in": "r²SCAN", "starting_structure": "a calculated one from the Materials Project"}, "values": {"band_gap_eV": 0.67, "gap_type": "direct", "valence_top_at": "Γ", "conduction_bottom_at": "Γ", "least_direct_gap_eV": 0.67, "band_gap_with_spin_orbit_eV": 0.64, "least_direct_gap_with_spin_orbit_eV": 0.64}, "ground_state": {"method": "r²SCAN", "program": "dft", "energy_above_hull_meV_per_atom": 0, "band_gap_eV": 0.0, "band_gap_with_spin_orbit_eV": 0.0, "magnetic_order": "none"}, "notes_on_the_results": {"notes": ["The structure was relaxed as a metal's, since r²SCAN leaves it no gap.", "The remaining notes are on the crystal's structure and ground state.", "Spin–orbit coupling takes the ground state's density of states at the Fermi level from 0.03 to 0.00 per eV per atom."]}, "run_times": {"this_property": ["HSE06 single point with band energies, 6 runs (26 atoms): from 33 s (12 k-points, bands at 3 k-points) to 76 s (32 k-points, bands at 3 k-points) on 16 vCPUs (AMD EPYC), summing to 5.5 min.", "HSE06 single point, 3 runs (26 atoms): from 17 s (12 k-points) to 45 s (48 k-points) on 16 vCPUs (AMD EPYC), summing to 94 s.", "HSE06+SOC single point with band energies, 2 runs (26 atoms, 32 k-points): 6.5 min (bands at 1 k-point) and 12 min (bands at 3 k-points) on 16 vCPUs (AMD EPYC).", "Together these used 6.9 vCPU-hours."]}}